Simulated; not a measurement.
{"formula": "Tb2GeBr2", "space_group": "P-3m1", "property": "band gap", "method": {"name": "HSE06, without phonons or spin–orbit coupling", "program": "our DFT code", "known_error": "In our tests on six semiconductors with 4f electrons in the core, HSE06's gap was narrower than the measured one, mostly an edge of absorption, by 0.35 eV on average and by up to 0.6."}, "notes": ["Real 4f levels can lie within the gap, and absorb light below it.", "The remaining notes are on the crystal's structure and ground state.", "Tb is calculated as trivalent, with its 4f electrons held in the core, so their moment and levels are left out. Its PAW file is pslibrary's, regenerated with an added f projector that was set by agreement with VASP."], "structure": {"cell": {"a": 4.125, "c": 9.795}, "sites": [["Tb", "2d", "1/3", "2/3", 0.1629], ["Ge", "1a", 0, 0, 0], ["Br", "2d", "1/3", "2/3", 0.6587]], "relaxed_in": "r²SCAN+rVV10", "starting_structure": "a calculated one from the Alexandria database"}, "values": {"band_gap_eV": 0.4, "gap_type": "indirect", "valence_top_at": "Γ", "conduction_bottom_at": "M", "least_direct_gap_eV": 0.84, "least_direct_gap_at": "M"}, "ground_state": {"method": "r²SCAN+rVV10", "program": "our DFT code", "energy_above_hull_meV_per_atom": 0, "band_gap_eV": 0.22, "magnetic_order_without_4f_moments": "none"}, "run_times": {"this_property": ["Our DFT code, HSE06 single point with band energies, 2 runs (5 atoms, 144 k-points): 49 s (bands at 2 k-points) and 1.9 min (bands at 6 k-points) on 16 vCPUs (Intel Xeon)."]}}